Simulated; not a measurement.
{"conductor": "Mo (bcc)", "boundary": "Σ25 (710)[001] symmetric tilt boundary", "disorientation_deg": 16.3, "series": ["The resistance of grain boundaries in Mo (bcc): symmetric tilt about [001]", "The resistance of the Σ25 (710)[001] symmetric tilt boundary in cubic conductors"], "method": "Landauer transmission at zero bias between two semi-infinite perfect crystals, from plane-wave PAW DFT in our DFT code, in r²SCAN, PBEsol and LAK (the meta-GGA of Lebeda, Aschebrock and Kümmel), all on one structure. The junction's potential comes from a slab of 123 atoms, with about 15 Å or more of each crystal, k-points that span 38 Å or more, a Gaussian smearing of 0.1 eV and no search for lower electronic states. The program then solved that slab again with Fermi–Dirac occupations at 300 K, on k-points that it chose for an error of 1% in the resistance (115 inequivalent ones in r²SCAN, where the table of runs counts the first run's). Each crystal's potential comes from a bulk run of its own. The plane waves fade out smoothly around 450 eV in r²SCAN, 300 eV in PBEsol and 570 eV in LAK. The conductance per area, G, is averaged over the electrons' energies at 300 K, with the atoms at rest, and is summed over 583 inequivalent k-points in r²SCAN, which the program refined. With G₁ and G₂ the perfect crystals' ballistic conductances, the specific resistance is 1/G − (1/G₁ + 1/G₂)/2, a formula that takes the arriving electrons' directions to be randomised. 1 fΩ m² is 10⁻¹⁵ Ω m².", "structure_found_by": "The clean boundary is flat, ordered and at 0 K. 1,969 trials on interatomic potentials, ranked by the learned potential PET-MAD, proposed its forms. r²SCAN relaxed the best in a periodic bicrystal, whose boundaries are about 13 Å apart, and this is the lowest that ended soundly, or the simplest that ties with it. It was then set between two perfect crystals at r²SCAN's lattice, which were held at the offset of that bicrystal's grains, and r²SCAN relaxed the 25 Å between them again, in a slab with about 7 Å or more of each.", "tests": "On 15 ordered grain boundaries in 11 conductors, 25 Å of each crystal in the slab changed the resistance by at most 0.5%. Relaxing a region about 10 Å thicker around each of those boundaries changed its resistance by at most 2%. As a second code, SIESTA with TBtrans repeated 200 of our smaller ordered boundaries in PBEsol, on the same structures and by the same formula. Of those, 95 had a guest, and 183 were drawn at random. It gave no result on 2 more. Our DFT code's whole resistance differed from SIESTA's by a median 1.3%, and by at most 20%.", "lab_check": "This method missed its lab check. As a share of what measured polycrystals show for each boundary crossed, which is itself uncertain by up to twofold, the median resistance of clean coincidence boundaries was about 90% in Al, 20% in Cu and 20% in Ni. Against less certain measurements it was about 50% in Au and 80% in Mo. Aluminium's coherent twin resisted 9 times as much as in its one measurement, in each of two programs. Earlier studies by this method missed too, as real boundaries in bulk metals resisted more than the calculated ones.", "results": {"r²SCAN": {"specific_resistance_fOhm_m2": 0.46, "conductance_per_fOhm_m2": 0.7871, "perfect_crystal's_ballistic_conductance_per_fOhm_m2": 1.23, "percent_of_channels_reflected": 36.2, "program's_estimate_of_the_k_sum's_error_in_the_conductance_percent": 0.8}, "PBEsol": {"specific_resistance_fOhm_m2": 0.44, "conductance_per_fOhm_m2": 0.8157, "perfect_crystal's_ballistic_conductance_per_fOhm_m2": 1.27, "percent_of_channels_reflected": 35.9, "program's_estimate_of_the_k_sum's_error_in_the_conductance_percent": 0.9}, "LAK": {"specific_resistance_fOhm_m2": 0.487, "conductance_per_fOhm_m2": 0.7544, "perfect_crystal's_ballistic_conductance_per_fOhm_m2": 1.19, "percent_of_channels_reflected": 36.7, "program's_estimate_of_the_k_sum's_error_in_the_conductance_percent": 0.8}}, "range_across_methods_as_percent_of_their_mean": 10.2, "resistivity_that_one_such_boundary_across_a_line_every_10_nm_would_add_uOhm_cm": {"r²SCAN": 4.6, "PBEsol": 4.4, "LAK": 4.87}, "copper_calculated_likewise": {"boundary": "Σ5 (210)[001] symmetric tilt boundary", "specific_resistance_fOhm_m2": {"r²SCAN": 0.142, "PBEsol": 0.14, "LAK": 0.146}, "this_boundary's_over_that": {"r²SCAN": 3.2, "PBEsol": 3.1, "LAK": 3.3}}, "the_boundary": {"about": "In r²SCAN, for the clean boundary in the periodic bicrystal. A bond joins atoms within 3.8 Å. An atom is disturbed if its neighbours lie, as a root mean square, over a tenth of the shortest bond from their places in either grain.", "lattice_constants_A": [3.151, 3.151, 3.151], "energy_J_m2": 1.77, "excess_volume_A3_per_A2": 0.17, "repeat's_area_A2": 35.1, "the_boundary's_plane_is": "a mirror", "disturbed_atoms_per_nm2": 19.9, "net_bonds_missing_per_nm2": 8.5, "shortest_distances_A": {"bicrystal": {"Mo–Mo": 2.56}, "bulk": {"Mo–Mo": 2.73}}}, "its_electrons": {"method": "r²SCAN", "percent_reflected_at_0.15_eV_below_the_Fermi_level_at_it_and_0.15_eV_above": [37, 36, 36], "least_and_most_Bader_charge_e": {"between_the_crystals": {"Mo": [-0.06, 0.09]}, "in_the_lower_crystal": {"Mo": 0.0}}}, "structure": {"repeat_in_the_plane_A": [[3.1508, 0.0, 0.0], [-1.5754, 11.1397, 0.0]], "lower_crystal": {"fills_the_heights_below_A": 0.31, "vectors_A": [[3.1508, 0.0, 0.0], [1.5754, 11.1397, 0.0], [0.0, -3.1191, 0.4456]], "atoms_A": [["Mo", -0.788, 5.57, 6.326]]}, "atoms_between_A": [["Mo", 2.363, 1.551, 0.529], ["Mo", 0.788, 9.571, 0.978], ["Mo", 0.788, 6.459, 1.426], ["Mo", 0.788, 3.338, 1.853], ["Mo", 0.788, 0.213, 2.309], ["Mo", -0.788, 8.24, 2.771], ["Mo", 2.363, 5.125, 3.205], ["Mo", 2.363, 1.995, 3.629], ["Mo", 0.788, 10.014, 4.11], ["Mo", 0.788, 6.912, 4.563], ["Mo", 0.788, 3.788, 4.958], ["Mo", 0.788, 0.649, 5.414], ["Mo", -0.788, 8.687, 5.922], ["Mo", -0.788, 5.585, 6.328], ["Mo", 2.363, 2.439, 6.704], ["Mo", 0.788, 10.449, 7.256], ["Mo", 0.788, 7.369, 7.731], ["Mo", 0.788, 4.247, 8.046], ["Mo", 0.788, 1.075, 8.465], ["Mo", -0.788, 9.115, 9.114], ["Mo", -0.788, 6.059, 9.469], ["Mo", 2.363, 2.889, 9.705], ["Mo", 0.788, 10.806, 10.404], ["Mo", 0.788, 7.828, 11.014], ["Mo", 0.788, 4.693, 11.1], ["Mo", 0.788, 1.462, 11.378], ["Mo", -0.788, 9.576, 12.651], ["Mo", 2.363, 3.253, 12.651], ["Mo", -0.788, 6.367, 12.651], ["Mo", 0.788, 1.462, 13.924], ["Mo", 0.788, 4.693, 14.202], ["Mo", 0.788, 7.828, 14.288], ["Mo", 0.788, 10.806, 14.898], ["Mo", 2.363, 2.889, 15.597], ["Mo", -0.788, 6.059, 15.833], ["Mo", -0.788, 9.115, 16.188], ["Mo", 0.788, 1.075, 16.837], ["Mo", 0.788, 4.247, 17.256], ["Mo", 0.788, 7.369, 17.571], ["Mo", 0.788, 10.449, 18.046], ["Mo", 2.363, 2.439, 18.598], ["Mo", -0.788, 5.585, 18.974], ["Mo", -0.788, 8.687, 19.38], ["Mo", 0.788, 0.649, 19.888], ["Mo", 0.788, 3.788, 20.344], ["Mo", 0.788, 6.912, 20.739], ["Mo", 0.788, 10.014, 21.192], ["Mo", 2.363, 1.995, 21.673], ["Mo", 2.363, 5.125, 22.097], ["Mo", -0.788, 8.24, 22.531], ["Mo", 0.788, 0.213, 22.993], ["Mo", 0.788, 3.338, 23.449], ["Mo", 0.788, 6.459, 23.876], ["Mo", 0.788, 9.571, 24.324], ["Mo", 2.363, 1.551, 24.773]], "upper_crystal": {"fills_the_heights_above_A": 24.992, "vectors_A": [[-3.1508, 0.0, 0.0], [-1.5754, -11.1397, 0.0], [0.0, 3.1191, 0.4456]], "atoms_A": [["Mo", -0.788, 5.57, 18.977]]}}, "run_times": ["r²SCAN relaxation between two leads, in our DFT code (87 atoms): 15 s on one H200.", "r²SCAN transmission in our DFT code (123 atoms): 236 s on one H200.", "PBEsol transmission in our DFT code (123 atoms): 148 s on one H200.", "LAK transmission in our DFT code (123 atoms): 337 s on one H200."]}